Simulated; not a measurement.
{"formula": "Ba2NbMoN5", "space_group": "Cmc2_1", "property": "band gap under pressure", "method": {"name": "r²SCAN, from cells of slightly less and more volume with the shape and atoms relaxed, at 0 K", "program": "dft", "known_error": "In our tests of r²SCAN on nine mostly stiff crystals without moments, the gap's dE/d ln V was on average 1.0 eV from the measured one and its dE/dP 7 meV per GPa, though a soft crystal's error per GPa can be many times that."}, "notes": ["The remaining notes are on the crystal's structure and ground state.", "The gap in r²SCAN is typically 20 to 30% too narrow, by our tests."], "caution": "Some of these results are doubtful; see the notes after them.", "values": {"gap_slope_with_pressure_meV_per_GPa": 3.3, "gap_slope_with_log_volume_eV": -0.29, "least_direct_gap_slope_with_log_volume_eV": -0.73, "hydrostatic_bulk_modulus_GPa": 88.0}, "structure": {"cell": {"a": 3.371, "b": 15.643, "c": 11.441}, "sites": [["Ba", "4a", 0, 0.1156, 0], ["Ba", "4a", 0, 0.1364, 0.3561], ["Nb", "4a", 0, 0.214, 0.6424], ["Mo", "4a", 0, 0.4422, 0.2334], ["N", "4a", 0, 0.0371, 0.6547], ["N", "4a", 0, 0.2929, 0.0401], ["N", "4a", 0, 0.328, 0.279], ["N", "4a", 0, 0.328, 0.6726], ["N", "4a", 0, 0.4979, 0.3671]], "relaxed_in": "r²SCAN", "starting_structure": "a calculated one from the Alexandria database"}, "ground_state": {"method": "r²SCAN", "program": "dft", "energy_above_hull_meV_per_atom": 40, "band_gap_eV": 1.83, "magnetic_order": "none"}, "notes_on_the_results": {"notes": ["With 2% less and more volume (steps of 0.02 in ln V), and the shape and atoms relaxed, the pressure changes by +1.84 and −1.68 GPa, which is a bulk modulus of 88.0 GPa. Each 1% of volume changes a by 0.22%, b by 0.31% and c by 0.47%.", "The r²SCAN gap changes by +6 meV when squeezed and by −6 meV when stretched, so dE/d ln V is −0.29 eV and dE/dP is 3.3 meV per GPa.", "The least direct gap changes by +14 meV when squeezed and by −15 meV when stretched, so its dE/d ln V is −0.73 eV and its dE/dP is 8.3 meV per GPa.", "A slope of under 1 eV in the volume is within the method's error, so even its sign is unsure."]}, "run_times": {"this_property": ["r²SCAN relaxation in a fixed cell, 8 runs (18 atoms, 144 k-points): from 16 s (3 steps) to 39 s (8 steps) on 16 vCPUs (AMD EPYC), summing to 3.4 min.", "r²SCAN single point with band energies, 2 runs (18 atoms, 40 k-points, bands at 32 k-points): 23 to 24 s each on 4 vCPUs.", "r²SCAN single point with band energies (18 atoms, 40 k-points, bands at 57 k-points): 23 s on 16 vCPUs (AMD EPYC).", "Together these used 63 vCPU-minutes."]}}